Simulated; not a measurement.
{"formula": "MnRuRh6", "space_group": "P4/mmm", "property": "Mössbauer parameters", "of": {"nucleus": "99Ru"}, "method": {"name": "r²SCAN", "program": "dft", "known_error": "In our tests its isomer shifts missed 11 measured ones by 0.06 mm/s on average, of a range of 1.9."}, "notes": ["The parameters are for atoms at rest. Velocities are for the γ ray of 89.4 keV. The coupling is eQVzz, for the excited level's tabulated quadrupole moment Q of +231 mb (Stone, IAEA, INDC(NDS)-0833, 2021).", "The hyperfine field rests on the calculated magnetic order, leaves out its orbital and dipolar parts, which can be as large, and isn't given as a value. In our tests on two oxides, with parallel spins, it was 0.9 and 2.9 times the measured one.", "The isomer shift is against Ru metal, from the density at the nucleus by a straight line that is fitted to the measured shifts of 11 sites. Four of those are complex ions, which we calculated in salts of our own choice. We haven't compared this nucleus's calculated couplings with measured ones.", "The gradients are those of the magnetic state, whose order, uneven filling of the orbitals or slight distortion can give a site a gradient or an asymmetry that the structure's symmetry forbids.", "The remaining notes are on the crystal's structure and ground state.", "r²SCAN can give a metal moments that are too large, or that the real one lacks, and can choose the wrong order."], "structure": {"cell": {"a": 5.374, "c": 3.797}, "sites": [["Mn", "1a", 0, 0, 0], ["Ru", "1c", 0.5, 0.5, 0], ["Rh", "2f", 0, 0.5, 0], ["Rh", "4k", 0.2532, 0.2532, 0.5]], "relaxed_in": "r²SCAN", "starting_structure": "a calculated one from the Alexandria database"}, "values": {"sites": {"Ru": {"isomer_shift_mm_per_s": -0.05, "quadrupole_coupling_mm_per_s": 0.09, "Vzz_1e21_V_per_m2": 1.19, "asymmetry": 0.47, "Vzz_axis": "along c", "contact_hyperfine_field_T": null}}}, "ground_state": {"method": "r²SCAN", "program": "dft", "energy_above_hull_meV_per_atom": 13, "magnetic_order": "antiferromagnetic"}, "notes_on_the_results": {"notes": ["At Ru the calculation gives a contact hyperfine field of zero.", "By Löwdin's projections, Ru's d orbitals hold 7.15 electrons, and dxy + dx²−y² − (dxz + dyz)/2 − dz² is +0.03, with z along the axis of Vzz. These counts move charge from anions to cations, so they compare only between sites with like neighbours, and to about 0.03 electron. A positive imbalance makes Vzz more positive, but uneven p orbitals, which aren't counted, often outweigh it."]}, "run_times": {"this_property": ["r²SCAN single point with electric field gradients, 2 runs (16 atoms, spin-polarised): 30 s (420 k-points) and 61 s (840 k-points) on 16 vCPUs (AMD EPYC).", "r²SCAN single point (16 atoms, 420 k-points, spin-polarised): 45 s on 16 vCPUs (AMD EPYC).", "Together these used 36 vCPU-minutes."]}}